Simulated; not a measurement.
{"material": "amorphous La₀.₇Ta₀.₃O₁.₅₄N₀.₁₇ on GaN", "family": "amorphous insulators on GaN and silicon carbide", "design": {"channel": "GaN", "host": "La", "guest": "Ta", "share": 0.3, "nitrogen": 0.1}, "what": "one cell of amorphous La₀.₇Ta₀.₃O₁.₅₄N₀.₁₇", "formula": "La24Ta10N6O52", "method": "Quenched from the melt with the learned potential PET-MAD, which also gave the vibrations, and relaxed with its cell in r²SCAN (our DFT code). The gap with vibrations is from one snapshot, so its difference from the gap at rest is noisy. A gap is at Γ. It passes over one filled level for every 20 anions, and up to as many empty ones that are spread over fewer than ten atoms. The optical permittivity is from r²SCAN in VASP.", "check_against_measurements": {"summary": "Barriers for holes were compared with 18 photoemission values from three groups, mostly of simple oxides on GaN. A change of insulator within one group's values was 0.63 eV off, against 1.03 eV for predicting no change, but among the metal oxides alone it was hardly better than predicting no change. Barriers for electrons failed the same check (1.6 eV off, no better than no change), and oxynitrides, the interface's own dipole and the other properties are unchecked.", "properties": {"barrier for holes": {"bar": "missed, with an error in a change of 0.63 eV, where 0.5 was allowed and predicting no change gives 1.03", "least_change_taken_as_resolved": "0.65 eV"}}, "failed": {"barrier for electrons": "an error in a change of 1.63 eV, against a bar of 0.50 and 1.60 for predicting no change"}}, "known_limit": "Against 12 measured cases on GaN and SiC, ten of this method's conduction edges were within about 0.8 eV, as often high as low. MgO's was about 3 eV too low, and that of an oxide of Al and Ti 1.5 eV too high. So a change in the barrier for electrons between insulators was no better than predicting none.", "caveats": ["By our own rule, a cell is partly crystallised if its cations' strongest Bragg peak is over half a perfect crystal's. Glassy ones have 0.15 to 0.4 of it, and some lie between.", "The hybrid's gaps of these glasses can miss those of real films by about 2 eV either way. Silica's is 9.9 eV against a measured 8.9 (Afanas'ev and Stesmans, 2000), and MgO's barriers on GaN are 2.3 eV for holes and 0.1 for electrons, against a measured 1.2 and 2.8 (Supardan and colleagues, 2019)."], "quench_ps": 13.8, "partly_crystallised": false, "density_g_cm3": 6.726, "optical_permittivity_zz": 4.37, "gap_ev": {"r2scan": 3.567, "hse06": 4.467, "dielectric_dependent_pbe0": 5.035, "dielectric_dependent_pbe0_with_vibrations": 4.867}, "cations": {"La": {"anions_around": 6.958, "median_bond_angstrom": 2.502}, "Ta": {"anions_around": 5.1, "median_bond_angstrom": 1.941}}, "largest_force_left_ev_angstrom": 0.051, "structure_from_learned_potential": {"lattice_angstrom": [[11.478, 0.0, 0.0], [0.0, 11.478, 0.0], [0.0, 0.0, 11.478]], "sites_fractional": [["La", 0.7617, 0.106, 0.4934], ["La", 0.1844, 0.2495, 0.1246], ["N", 0.1, 0.47, 0.5232], ["O", 0.7744, 0.0306, 0.952], ["La", 0.6322, 0.8925, 0.029], ["O", 0.757, 0.6913, 0.9694], ["Ta", 0.428, 0.1401, 0.6017], ["O", 0.5919, 0.4962, 0.0726], ["La", 0.9699, 0.8596, 0.637], ["Ta", 0.909, 0.7016, 0.9117], ["O", 0.9279, 0.673, 0.7558], ["O", 0.9992, 0.7497, 0.2071], ["La", 0.8496, 0.8072, 0.3688], ["O", 0.3866, 0.7198, 0.7752], ["O", 0.492, 0.7388, 0.0674], ["O", 0.5232, 0.9716, 0.1884], ["O", 0.9697, 0.6741, 0.4974], ["La", 0.7391, 0.5918, 0.1767], ["O", 0.5397, 0.3806, 0.8956], ["N", 0.1769, 0.6204, 0.3118], ["Ta", 0.8091, 0.0991, 0.8032], ["O", 0.9655, 0.1327, 0.8438], ["O", 0.1811, 0.4684, 0.1124], ["O", 0.3811, 0.5253, 0.4836], ["N", 0.8088, 0.9715, 0.7027], ["O", 0.9266, 0.2079, 0.4386], ["N", 0.1128, 0.8301, 0.4288], ["O", 0.3136, 0.1121, 0.4821], ["O", 0.77, 0.491, 0.3941], ["O", 0.4403, 0.5051, 0.7139], ["La", 0.9502, 0.3408, 0.9436], ["La", 0.5502, 0.6144, 0.8816], ["Ta", 0.6527, 0.3435, 0.0172], ["La", 0.6382, 0.8615, 0.622], ["La", 0.0803, 0.0869, 0.4255], ["La", 0.5068, 0.1595, 0.2661], ["O", 0.75, 0.2005, 0.6798], ["N", 0.2271, 0.6931, 0.5963], ["O", 0.4732, 0.2874, 0.5276], ["Ta", 0.1254, 0.6339, 0.4729], ["O", 0.5769, 0.8272, 0.8234], ["La", 0.1754, 0.0991, 0.8011], ["Ta", 0.3816, 0.6257, 0.6119], ["O", 0.1387, 0.258, 0.3217], ["O", 0.7504, 0.2785, 0.8937], ["O", 0.9508, 0.5157, 0.2205], ["O", 0.2621, 0.8766, 0.8907], ["O", 0.2024, 0.7198, 0.1031], ["O", 0.7748, 0.7419, 0.5598], ["La", 0.5715, 0.4359, 0.4006], ["La", 0.3957, 0.5715, 0.1564], ["O", 0.1045, 0.9731, 0.2251], ["O", 0.4217, 0.2193, 0.7471], ["O", 0.1534, 0.2907, 0.9034], ["O", 0.7949, 0.3942, 0.0914], ["O", 0.417, 0.3709, 0.2806], ["N", 0.3811, 0.9846, 0.6911], ["O", 0.915, 0.9678, 0.4643], ["O", 0.4603, 0.9857, 0.9458], ["La", 0.8777, 0.3315, 0.2932], ["O", 0.0074, 0.5956, 0.9889], ["O", 0.1205, 0.9935, 0.6284], ["La", 0.5369, 0.8113, 0.3093], ["La", 0.2143, 0.6783, 0.8973], ["Ta", 0.1008, 0.4057, 0.6744], ["O", 0.188, 0.5053, 0.7693], ["O", 0.6832, 0.2533, 0.3504], ["O", 0.5592, 0.6057, 0.2865], ["O", 0.9495, 0.3998, 0.732], ["O", 0.685, 0.5267, 0.7248], ["Ta", 0.149, 0.8176, 0.2714], ["O", 0.3364, 0.1358, 0.1683], ["La", 0.8352, 0.5507, 0.5931], ["O", 0.1584, 0.0638, 0.0013], ["Ta", 0.414, 0.8891, 0.8205], ["O", 0.674, 0.912, 0.4197], ["O", 0.3615, 0.5521, 0.9562], ["O", 0.3162, 0.8499, 0.2963], ["O", 0.1879, 0.2696, 0.6505], ["La", 0.3219, 0.9535, 0.0937], ["La", 0.2764, 0.3464, 0.4315], ["Ta", 0.0857, 0.5897, 0.1693], ["La", 0.6122, 0.3438, 0.7162], ["O", 0.9761, 0.2167, 0.1071], ["La", 0.2868, 0.8912, 0.5231], ["O", 0.5636, 0.0657, 0.561], ["O", 0.5925, 0.2227, 0.0971], ["O", 0.4653, 0.7512, 0.5412], ["O", 0.9785, 0.8444, 0.9232], ["La", 0.9763, 0.0197, 0.0528], ["O", 0.7213, 0.7911, 0.2057], ["La", 0.3334, 0.3783, 0.853]]}, "structure_after_r2scan": {"lattice_angstrom": [[11.688, 0.256, -0.043], [0.256, 11.034, 0.098], [-0.043, 0.098, 11.606]], "sites_fractional": [["La", 0.7401, 0.1099, 0.5093], ["La", 0.1411, 0.2498, 0.156], ["N", 0.1212, 0.4755, 0.5438], ["O", 0.7819, 0.0159, 0.9476], ["La", 0.6304, 0.9114, 0.0363], ["O", 0.7667, 0.7197, 0.9856], ["Ta", 0.4301, 0.1515, 0.6378], ["O", 0.5706, 0.4705, 0.0986], ["La", 0.9856, 0.8568, 0.6432], ["Ta", 0.8919, 0.6937, 0.8891], ["O", 0.8387, 0.6748, 0.7418], ["O", 0.9956, 0.7081, 0.2181], ["La", 0.8621, 0.8113, 0.3685], ["O", 0.3763, 0.7188, 0.7933], ["O", 0.5243, 0.7341, 0.0697], ["O", 0.499, 0.9932, 0.1955], ["O", 0.9868, 0.6807, 0.5177], ["La", 0.7063, 0.6123, 0.1693], ["O", 0.5379, 0.3826, 0.8963], ["N", 0.187, 0.5911, 0.32], ["Ta", 0.8122, 0.0829, 0.7942], ["O", 0.9683, 0.0989, 0.8311], ["O", 0.1893, 0.4491, 0.097], ["O", 0.364, 0.5447, 0.504], ["N", 0.8053, 0.9519, 0.6958], ["O", 0.895, 0.2634, 0.4379], ["N", 0.1262, 0.8235, 0.4134], ["O", 0.373, 0.1107, 0.4866], ["O", 0.7626, 0.4852, 0.3248], ["O", 0.5241, 0.566, 0.6961], ["La", 0.9386, 0.3438, 0.9206], ["La", 0.5328, 0.6175, 0.9039], ["Ta", 0.6548, 0.3428, 0.0138], ["La", 0.6688, 0.7946, 0.6314], ["La", 0.0478, 0.1433, 0.4817], ["La", 0.4921, 0.1981, 0.2481], ["O", 0.7934, 0.2082, 0.6787], ["N", 0.226, 0.7185, 0.6129], ["O", 0.4609, 0.3136, 0.5724], ["Ta", 0.1452, 0.6427, 0.4884], ["O", 0.5712, 0.8247, 0.8235], ["La", 0.1831, 0.099, 0.7967], ["Ta", 0.3892, 0.6466, 0.6265], ["O", 0.1711, 0.2121, 0.3454], ["O", 0.7471, 0.2724, 0.8873], ["O", 0.0005, 0.4287, 0.229], ["O", 0.2679, 0.8845, 0.9083], ["O", 0.187, 0.6941, 0.1042], ["O", 0.7626, 0.6915, 0.4883], ["La", 0.5768, 0.4593, 0.4222], ["La", 0.3855, 0.5837, 0.1812], ["O", 0.1106, 0.9462, 0.185], ["O", 0.3606, 0.2237, 0.7714], ["O", 0.1316, 0.3064, 0.8585], ["O", 0.7882, 0.4263, 0.0558], ["O", 0.4134, 0.3923, 0.3036], ["N", 0.3679, 0.9895, 0.6978], ["O", 0.9129, 0.9846, 0.4685], ["O", 0.4583, 0.9974, 0.9452], ["La", 0.8245, 0.3027, 0.2543], ["O", 0.9851, 0.5624, 0.9405], ["O", 0.1222, 0.9949, 0.6266], ["La", 0.5402, 0.8385, 0.3313], ["La", 0.2037, 0.6748, 0.9007], ["Ta", 0.1242, 0.3997, 0.6983], ["O", 0.2335, 0.4985, 0.7719], ["O", 0.6493, 0.2473, 0.3622], ["O", 0.5435, 0.6308, 0.2992], ["O", 0.966, 0.4201, 0.7216], ["O", 0.7051, 0.4391, 0.5739], ["Ta", 0.1586, 0.7985, 0.2566], ["O", 0.3396, 0.2077, 0.1023], ["La", 0.8774, 0.4939, 0.5235], ["O", 0.1539, 0.0907, 0.9994], ["Ta", 0.4136, 0.8922, 0.8258], ["O", 0.6602, 0.9259, 0.4645], ["O", 0.3617, 0.5575, 0.9769], ["O", 0.3205, 0.8225, 0.2618], ["O", 0.1668, 0.2479, 0.6272], ["La", 0.3169, 0.9845, 0.0886], ["La", 0.2831, 0.3534, 0.4499], ["Ta", 0.092, 0.5576, 0.1906], ["La", 0.6217, 0.3404, 0.7132], ["O", 0.95, 0.2021, 0.0964], ["La", 0.2819, 0.9165, 0.5174], ["O", 0.5838, 0.1204, 0.6689], ["O", 0.6464, 0.2134, 0.114], ["O", 0.4589, 0.7736, 0.5473], ["O", 0.001, 0.8134, 0.8747], ["La", 0.9812, 0.006, 0.0282], ["O", 0.7156, 0.8224, 0.2232], ["La", 0.3273, 0.3544, 0.9328]]}, "run_times": ["r²SCAN and HSE06 on the channel's crystal in our DFT code (4 atoms): 11 s on 16 vCPUs (Intel Xeon).", "melt, quench and vibrations of the glass with PET-MAD, 6 runs (92 atoms): 1,870 to 2,048 s each on 4 vCPUs (AMD EPYC).", "r²SCAN relaxation of the glass in our DFT code, 6 runs (92 atoms): 279 to 1,117 s each on 16 vCPUs (AMD EPYC, Intel Xeon).", "levels of the glass in our DFT code, once with HSE06 and twice with dielectric-dependent PBE0, 6 runs (92 atoms): 365 to 892 s each on 16 vCPUs (Intel Xeon).", "melt and quench of the insulator on the channel with PET-MAD, 10 runs (277 atoms): 1,135 to 2,462 s each on 16 vCPUs (AMD EPYC).", "r²SCAN relaxation of the stack in our DFT code, 10 runs (367 atoms): 418 to 1,374 s each on 16 vCPUs (AMD EPYC, Intel Xeon)."]}